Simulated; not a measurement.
{"material": "amorphous W₇₀N₃₀", "nominal_atomic_percent": {"N": 30, "W": 70}, "how_its_cells_were_made": "The learned potential PET-MAD-S 1.6 cooled 6 melts of about 100 atoms (starting temperature 4200 to 4500 K) at 92 to 99 K/ps, with its pressure corrected to DFT's, to 45% of their starting temperature, and then to 300 K in a few ps. VASP, in r²SCAN at one k-point, without spin, then relaxed each glass's atoms and volume at 0 K. Springs keep nitrogen atoms from pairing while a cell is hot, so a real melt might lose that nitrogen as gas. So fast a quench leaves more disorder than a real glass has, and the composition may really crystallise or unmix.", "cells": 6, "density": {"method": "The volume that VASP's r²SCAN gave after the learned potential's quench.", "known_error": "Against 31 measured amorphous metals it was 3% high on average, and its root-mean-square error in a change was 9%.", "g_per_cm3": 16.2}, "resistivity": {"method": "Calculated by the Kubo–Greenwood formula, in r²SCAN without spin, by our plane-wave PAW DFT code, at 500 eV on a shifted 3×3×3 mesh. The formula's delta function is broadened to a half-width of 0.1 eV at 1/e of its height. The cells' conductivities are averaged over the axes and then over the cells. The structure is VASP's relaxed one, with no thermal motion, so the temperature enters only by the Fermi function. Spin–orbit coupling, localisation beyond the cell, and a real sample's impurities, voids and surfaces are left out.", "known_error": "It narrowly missed our bar on 93 measured amorphous metals with under 40% of Mn, Fe and Co. It was about 10% low on average, and the root-mean-square error of the logarithm was 26% (32% among films), against 53% for one constant. By a split made afterwards, the 71 that are based on transition metals give 21% against 28%, with 83% of clearly different pairs in the right order, where our bar is 85%. All ten that measure over 300 µΩ cm came out at 0.4 to 0.7 of that. Only one of the 93 held nitrogen, and none was a boride or phosphide of an early transition metal.", "numerical_tests": "In tests on other cells, a 4×4×4 mesh moved seven resistivities by −2 to +7%. In PBEsol, 200 atoms moved three glasses' by about 1%, and raised a better conductor's by 19%. Our own sum on VASP's matrix elements agreed within 3% in three cells, in r²SCAN and PBEsol.", "cautions": ["Some of these results are doubtful; see the notes after them."], "at_300_k_microohm_cm": 201.0, "its_standard_error_over_the_cells": 6.0, "by_cell_microohm_cm": {"1": 196.0, "2": 228.0, "3": 184.0, "4": 197.0, "5": 202.0, "6": 207.0}, "at_other_broadenings_microohm_cm": {"0.05 eV": 214.0, "0.2 eV": 190.0, "0.4 eV": 178.0}, "notes_on_the_results": {"cautions": ["In cells 2, 4, 5 and 6, the program found no broadening at which the conductivity is level at 300 K.", "The ten checked alloys that were calculated at over 200 µΩ cm came out at 0.5 to 1.4 of their measured values, and mostly too low."]}}, "thermal_conductivity": {"method": "The electrons' part is from the same Kubo–Greenwood sums, in r²SCAN without spin, by our plane-wave PAW DFT code. The vibrations' part is by the harmonic theory of Allen and Feldman, in r²SCAN without spin, by our plane-wave PAW DFT code. That relaxed the atoms of cells 1 and 2 again, and found the force constants by perturbation theory, at 500 eV and Γ with the levels smeared by 0.2 eV. They were interpolated to 4×4×4 wavevectors, and the theory's delta function was given a standard deviation of 0.56 meV. The structure is frozen at every temperature. Anharmonicity and the long free paths of sound waves are left out.", "known_error": "It failed our check on 17 totals from laboratories, with a root-mean-square error of the logarithm of 44%, against 42% for a guess from one resistivity for all. Without one paper's three Fe–Sn films, whose values are indirect, those are 27 and 39%. By a split made afterwards, the seven non-magnetic ones, all bulk glasses of Zr or Pd, give 9 and 15%, but are too few to judge by. The electrons' part has the resistivity's error. In five non-magnetic glasses the vibrations' part was 0.4 to 0.8 of what the measured total leaves after the Wiedemann–Franz law. Only room temperature was compared.", "total_at_300_k_w_per_m_k": 4.25, "electrons_part_at_300_k_w_per_m_k": 3.69, "their_lorenz_number_v2_per_k2": 2.48e-08, "vibrations_part_at_300_k_w_per_m_k": 0.56, "total_by_temperature_w_per_m_k": {"100 K": 1.66, "150 K": 2.33, "200 K": 2.97, "250 K": 3.61, "300 K": 4.25, "400 K": 5.56, "500 K": 6.88, "600 K": 8.23}}, "thermopower": {"method": "The same Kubo–Greenwood sums, in r²SCAN without spin, by our plane-wave PAW DFT code.", "known_error": "It isn't converged in the mesh or the broadening, and halving or doubling that flipped its sign in about a third of 270 alloys. In three papers' nine glasses, eight of them based on Ca or Ga, its sign was right, and its root-mean-square error was 4 µV/K, against 6 for guessing zero. It didn't follow their changes with composition.", "at_300_k_microvolt_per_k": -3.0, "its_standard_error_over_the_cells": 1.0, "at_other_broadenings_microvolt_per_k": {"0.05 eV": -4.0, "0.2 eV": -1.3}}, "density_of_states": {"method": "Our sums over the same levels, in r²SCAN without spin, by our plane-wave PAW DFT code, each broadened by exp(−x²/s²) with s = 0.15 eV, and counting both spins.", "known_error": "It wasn't checked against measurements. A measured Sommerfeld coefficient is larger than the bare one, by the electrons' coupling to vibrations and spins.", "at_the_fermi_level_per_ev_and_atom": 0.46, "bare_sommerfeld_coefficient_mj_per_k2_and_mole_of_atoms": 1.1, "by_depth_below_the_fermi_level_per_ev_and_atom": {"0.5 eV": 0.52, "1 eV": 0.59, "1.5 eV": 0.64, "2 eV": 0.71, "2.5 eV": 0.75, "3 eV": 0.78, "3.5 eV": 0.75, "4 eV": 0.65, "4.5 eV": 0.57, "5 eV": 0.48, "5.5 eV": 0.45, "6 eV": 0.49, "6.5 eV": 0.55, "7 eV": 0.57, "7.5 eV": 0.53, "8 eV": 0.48}}, "thermodynamics": {"method": "Our harmonic sums over the modes of cells 1 and 2, in r²SCAN without spin, by our plane-wave PAW DFT code, at constant volume and with no part for electrons or spins.", "known_error": "They weren't checked against measurements. They leave out anharmonicity, expansion, the glass transition and the configurational entropy.", "heat_capacity_j_per_g_k": {"100 K": 0.0977, "150 K": 0.123, "200 K": 0.139, "250 K": 0.151, "300 K": 0.159, "400 K": 0.17, "500 K": 0.175, "600 K": 0.179}, "vibrational_entropy_at_300_k_j_per_k_and_mole_of_atoms": 29.0, "zero_point_energy_mev_per_atom": 48.0}, "run_times": ["r²SCAN ground state and Kubo–Greenwood sums in our DFT code, 6 runs (100 atoms): 165 to 179 s each on 16 vCPUs (AMD EPYC).", "r²SCAN relaxation, perturbation theory and Allen–Feldman sums in our DFT code, 2 runs (100 atoms): 562 to 646 s each on 16 vCPUs (AMD EPYC)."]}